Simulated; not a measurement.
{"formula": "Cs2ThBrCl5", "space_group": "I4mm", "property": "relaxed structure and formation energy", "method": {"name": "r²SCAN+rVV10", "program": "our DFT code"}, "notes": ["A learned potential took the relaxation's first steps, and DFT finished it. No distortion of lower symmetry was looked for, except any that an order of spins or orbitals brings, so the crystal may be unstable against one.", "The values with spin–orbit coupling rest on a further run, with no atom moved. All the others leave it out. In our tests on ThN and ThTe, the coupling raised the formation energy by 0.01 eV per atom in our DFT code, but by 0.06 and 0.03 in VASP.", "The hull is built from a list of measured and predicted phases of these elements, in the same method. Most of those were relaxed by a learned potential and then loosely by DFT, which in a few left the potential's cell as it was.", "In our tests the cohesive energies of Th to Cm missed by up to 1 eV per atom.", "A label such as Cl1 counts that element's sites, in the structure's order.", "The formation energy is relative to bcc Cs, fcc Th, solid Br₂ and Cl₂ molecules.", "Thorium has no stable isotope, so this crystal is radioactive.", "The gap of a halide in r²SCAN+rVV10 is typically 25 to 35% too narrow, by our tests.", "With spin–orbit coupling a gap in r²SCAN+rVV10 is usually too narrow, so it needn't be nearer the real one than the gap without."], "values": {"formation_energy_eV_per_atom": -2.462, "energy_above_hull_meV_per_atom": 29, "cohesive_energy_eV_per_atom": 4.23, "band_gap_eV": 4.94, "gap_is_direct": true, "least_direct_gap_eV": 4.94, "density_g_per_cm3": 4.08, "volume_Å3_per_atom": 34.17, "magnetic_order": "none", "formation_energy_with_spin_orbit_eV_per_atom": -2.463, "band_gap_with_spin_orbit_eV": 4.8, "least_direct_gap_with_spin_orbit_eV": 4.8, "dimensions_of_bonding": 3, "is_polar": true, "nearest_neighbours_Å": {"Th–Cl": 2.68, "Th–Br": 2.84, "Cs–Cl": 3.77}, "neighbours": {"Cs": "10 Cl (4 at 3.77, 2 at 3.79 and 4 at 3.81 Å) and 2 Br at 3.79 Å [CsCl₁₀Br₂ cuboctahedron]", "Th": "5 Cl at 2.68 Å and 1 Br at 2.84 Å [ThCl₅Br octahedron]", "Br": "1 Th at 2.84 Å and 4 Cs at 3.79 Å", "Cl1": "1 Th at 2.68 Å and 4 Cs at 3.79 Å", "Cl2": "1 Th at 2.68 Å and 4 Cs (2 at 3.77 and 2 at 3.81 Å)"}, "lowest_mixture_of_other_formulas": [{"formula": "Cs2ThCl6", "space_group": "C2/c", "share_of_atoms": 0.833, "formation_energy_eV_per_atom": -2.572, "structure_is_from": "our own calculations"}, {"formula": "Cs2ThBr6", "space_group": "P-3m1", "share_of_atoms": 0.167, "formation_energy_eV_per_atom": -2.087, "structure_is_by_analogy": true}], "energy_above_that_mixture_meV_per_atom": 29}, "structure": {"cell": {"a": 7.571, "c": 10.73}, "sites": [["Cs", "4b", 0, 0.5, 0], ["Th", "2a", 0, 0, 0.2489], ["Br", "2a", 0, 0, 0.5137], ["Cl", "2a", 0, 0, -0.0006], ["Cl", "8c", 0.2499, 0.2499, 0.2521]], "relaxed_in": "r²SCAN+rVV10", "before_relaxation": {"source": "a calculated one from the Alexandria database", "space_group": "I4mm", "cell": {"a": 7.914, "c": 11.187}, "sites": [["Cs", "4b", 0, 0.5, 0], ["Th", "2a", 0, 0, 0.2497], ["Br", "2a", 0, 0, 0.5061], ["Cl", "2a", 0, 0, 0.0097], ["Cl", "8c", 0.24, 0.24, 0.2522]]}}, "notes_on_the_results": {"notes": ["Another structure of this formula, one from our own calculations in space group Ama2, lies 26 meV per atom below the crystal. That structure has a formation energy of −2.488 eV per atom and 31.6 Å³ per atom, and is listed with 18 atoms in its primitive cell. On its own mesh of k-points, that structure's gap is 4.1 eV in r²SCAN+rVV10.", "No moments survive from a start with parallel spins.", "The band gap is direct, at Γ."], "on_the_method": {"known_error": "On compounds with a large volume per atom in our tests, it missed measured formation enthalpies by 0.06 eV per atom and volumes by 1.7% on average. Its competing phases and elements may have used any of our builds. Put on one zero, their energies agreed within 0.13 meV per atom in nine of ten, but about one magnetic run in fifty ended in another state."}}, "run_times": {"relaxation_and_ground_state": ["The learned potential PET-MAD, first guess at the structure, which DFT may not use (9 atoms): 15 s on 4 vCPUs (AMD EPYC).", "Our DFT code, r²SCAN+rVV10 single point, 3 runs (9 atoms): from 5 s (3×3×3 k-mesh) to 6 s (5×5×5 k-mesh) on 4 vCPUs (AMD EPYC), summing to 17 s.", "Our DFT code, r²SCAN+rVV10 relaxation (9 atoms, 3×3×3 k-mesh, 6 steps): 21 s on 4 vCPUs (Intel Xeon).", "Our DFT code, r²SCAN+rVV10 single point with band energies, 2 runs (9 atoms, 3×3×3 k-mesh): 5 s (bands at 3 k-points) and 8 s (bands at 42 k-points) on 4 vCPUs (AMD EPYC).", "Our DFT code, r²SCAN+rVV10+SOC single point with band energies, 2 runs (9 atoms, 3×3×3 k-mesh): 5 s (with a search for the band edges over many further k-points) and 7 s (bands at 9 k-points) on 16 vCPUs (AMD EPYC).", "Together these used 7.6 vCPU-minutes."]}}